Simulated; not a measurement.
{"material": "amorphous SiO₂/largely crystalline HfO₂ with an oxide layer of 75% Pb and 25% Ta", "family": "dipole layers between amorphous silica and largely crystalline hafnia", "design": {"dopant": "Pb", "codopant": "Ta", "share": 25}, "added_cations_1e14_per_cm2": {"Pb": 5.44, "Ta": 1.81}, "method": "Learned potentials made this structure. NEP89 quenched the two films, and PET-MAD relaxed them, and then, with every mass set to 25 u, melted the middle of the stack at 5000 K, held it at 3200 K for 4.5 ps, cooled it to 1400 K in 9 ps and then to 100 K, and relaxed it. r²SCAN at 500 eV (PAW, Γ point, dipole correction) then relaxed it for up to 12 steps, towards 0.12 eV/Å. Atoms tagged 0 stayed where the potentials put them, and those tagged 2 moved as one body. The undoped stacks' and crystalline oxides' values were calculated beforehand in the DFT code, with the same PAW files. A threshold shift is the vacuum step of a blank, which is the same stack with a layer of HfO₂, less this stack's.", "check_against_measurements": "This method missed its check: for six elements, differences between mean shifts were 0.32 V off, where 0.25 was allowed and predicting no change gives 0.44. That supports a large change's direction, and not its size. The other quantities are unchecked. No measured shift was compared for Pb.", "limits": "There is no silicon channel, gate metal or fixed charge, and the layer was put at the interface by hand. The potentials have no explicit long-range electrostatics. PET-MAD's energies favour large dipoles more than r²SCAN's do, so it probably exaggerates differences between layers. The slab's free faces can set its gap. The melt's height is fixed by an assumed volume for each oxide, which the added thickness mostly repeats.", "note": "This is one small glass. Its step scatters from glass to glass by 0.6 to 1.2 V, depending on the layer, so only the mean of many is a prediction. A state's shares are as the DFT code divides it among the atoms, and another division would give other shares.", "zero_of_the_shifts": "The blank only adds HfO₂ to HfO₂, which should shift nothing, yet its vacuum step lies 0.26 ± 0.05 V from that of the stack with no layer, for an unknown cause. So the zero of these shifts is unsure by about that much, and those from the blank were mostly more negative than the measured ones.", "threshold_shift_of_all_cells_V": {"mean": -0.718, "standard_error": 0.073, "cells": 128, "mean_from_the_stack_with_no_layer": -0.453}, "r2SCAN": {"vacuum_step_hafnia_less_silica_eV": -1.676, "slab_gap_eV": 3.994, "highest_filled_state_shares": {"Si": 0.01, "O": 0.72, "Hf": 0.03, "Ta": 0.01, "Pb": 0.23}, "lowest_empty_state_shares": {"Si": 0.0, "O": 0.41, "Hf": 0.33, "Ta": 0.03, "Pb": 0.23}, "threshold_shift_V": -0.241, "largest_force_left_eV_per_angstrom": 0.112, "dopants": {"Pb": {"effective_coordination_number": 3.66, "oxygen_bond_angstrom": 2.374, "share_of_its_oxygens_on_Si": 0.36, "share_of_its_oxygens_on_Hf": 0.72}, "Ta": {"effective_coordination_number": 4.49, "oxygen_bond_angstrom": 1.905, "share_of_its_oxygens_on_Si": 0.1, "share_of_its_oxygens_on_Hf": 0.7}}, "Si_O_Si_bridges": 43, "oxygens_on_one_Si": 10, "O_O_bonds": 0}, "structure_from_the_learned_potentials": {"cell_angstrom": [10.5, 10.5, 29.0], "elements": "Si Si O O Si O Si O O O O O Si O O O Si O O O O Si O O Si O O O O O Si O O O O O O Si O O Si O O O Si O O O O O O Si O Si O O O Si O Si Si O Si Si Si Si Si O Si O Si O O O O Hf O Hf O O Hf O O Hf Hf Hf O Hf Hf O Hf O O O O O O O O Hf Hf O O O Hf Hf O Hf O O O O O Hf O O Hf Hf O O O Hf O O O O O Hf O O O Hf Hf O O O O Hf Hf Hf O O O O O Ta O O O O Pb Pb O O Pb O O O Pb Pb O Ta Pb", "tags": "1110110010101001010011110011100110001110111001110010000001111010000001102221222211111211211112222121222122122211211222111121112111222122112121211111111111111111111", "positions_angstrom": [[0.366, 7.646, 10.368], [10.241, 4.8, 10.924], [0.614, 6.041, 10.216], [8.092, 8.083, 7.469], [0.152, 2.435, 8.816], [7.668, 7.56, 12.969], [3.524, 4.917, 7.494], [3.116, 3.634, 6.55], [2.932, 8.187, 12.563], [4.098, 6.416, 5.003], [4.931, 1.15, 15.462], [0.769, 2.7, 5.574], [1.431, 8.852, 12.779], [2.774, 8.664, 5.973], [2.64, 6.227, 7.136], [7.375, 1.432, 9.628], [5.498, 5.743, 5.635], [0.056, 3.496, 10.016], [1.29, 6.825, 5.047], [4.812, 10.078, 5.567], [5.279, 10.391, 10.151], [4.421, 4.85, 10.421], [0.33, 7.857, 12.004], [2.79, 0.709, 10.105], [6.309, 0.128, 5.761], [5.06, 5.32, 7.142], [5.433, 8.486, 11.981], [4.128, 6.377, 10.998], [3.508, 4.637, 9.088], [6.863, 2.955, 7.204], [2.055, 2.389, 6.53], [4.95, 1.888, 8.652], [4.111, 3.843, 11.616], [10.346, 6.828, 7.388], [1.585, 2.335, 8.088], [8.13, 5.674, 8.482], [1.266, 8.906, 9.819], [6.698, 0.438, 10.8], [7.13, 2.571, 16.023], [6.619, 6.899, 5.579], [1.341, 10.5, 10.322], [0.174, 0.942, 9.614], [6.979, 7.054, 10.439], [3.594, 10.123, 8.002], [2.75, 7.057, 5.742], [8.597, 5.023, 10.905], [6.03, 4.714, 9.999], [7.595, 9.581, 11.054], [6.418, 1.572, 5.002], [9.166, 7.465, 5.147], [6.428, 1.133, 12.221], [3.431, 10.082, 6.396], [10.021, 4.987, 5.636], [7.791, 7.989, 5.862], [2.642, 0.963, 6.032], [6.151, 4.342, 5.028], [6.517, 0.387, 7.346], [4.303, 7.337, 12.282], [9.424, 7.812, 9.668], [4.146, 0.569, 9.207], [5.599, 2.213, 16.473], [9.66, 3.036, 7.557], [7.395, 5.565, 9.954], [9.029, 7.041, 8.308], [10.364, 6.546, 5.777], [6.956, 3.012, 5.571], [6.589, 1.735, 8.232], [8.534, 3.008, 5.175], [9.867, 3.431, 5.982], [0.071, 4.729, 12.484], [7.016, 8.166, 11.603], [7.341, 9.453, 5.308], [5.993, 7.412, 23.992], [8.385, 9.161, 21.985], [3.185, 0.411, 23.94], [7.69, 4.389, 16.929], [5.664, 2.162, 22.181], [9.802, 0.408, 22.47], [5.992, 0.412, 23.992], [3.136, 9.163, 21.983], [0.227, 9.016, 19.4], [7.085, 7.336, 20.143], [9.315, 5.322, 18.046], [5.612, 2.14, 19.685], [8.508, 5.834, 19.84], [7.136, 9.161, 23.57], [5.798, 7.683, 16.765], [8.82, 2.115, 19.808], [4.551, 7.412, 22.466], [3.55, 9.364, 17.647], [3.511, 9.302, 19.657], [1.411, 4.625, 19.354], [2.253, 3.089, 17.151], [5.664, 5.661, 22.18], [3.135, 2.163, 21.983], [0.743, 0.408, 23.996], [3.135, 5.665, 21.983], [7.318, 2.972, 18.782], [8.433, 3.913, 23.944], [5.627, 7.02, 18.655], [1.888, 5.659, 23.57], [5.992, 3.913, 23.994], [0.413, 9.16, 22.182], [5.742, 9.148, 18.927], [7.138, 5.661, 23.571], [1.888, 2.159, 23.57], [1.885, 7.71, 19.536], [7.137, 2.161, 23.571], [0.743, 3.91, 23.998], [3.184, 3.912, 23.938], [5.466, 9.172, 14.802], [4.321, 7.393, 20.293], [8.385, 2.163, 21.986], [6.563, 7.414, 14.802], [4.97, 6.546, 13.561], [3.185, 7.412, 23.942], [9.8, 7.409, 22.471], [4.552, 3.913, 22.466], [4.376, 0.547, 20.341], [9.323, 3.987, 20.439], [6.888, 5.508, 18.492], [2.723, 5.936, 19.873], [0.413, 5.66, 22.184], [10.329, 2.331, 18.531], [0.305, 8.898, 17.363], [9.777, 7.377, 20.336], [0.412, 2.16, 22.185], [5.368, 9.811, 16.77], [4.555, 3.733, 20.316], [8.398, 8.182, 15.467], [0.744, 7.409, 23.995], [1.889, 9.158, 23.569], [9.801, 3.909, 22.471], [1.759, 10.293, 19.652], [8.434, 7.412, 23.945], [8.434, 0.41, 23.943], [7.093, 0.827, 20.172], [7.482, 9.363, 20.052], [4.552, 0.413, 22.467], [0.369, 4.073, 17.588], [5.663, 9.162, 22.18], [9.653, 0.211, 20.356], [8.385, 5.664, 21.985], [3.889, 5.845, 18.169], [7.299, 10.306, 16.841], [3.232, 4.568, 16.633], [5.266, 1.362, 17.853], [5.079, 3.725, 16.811], [1.024, 8.808, 14.304], [7.17, 5.576, 15.439], [8.933, 2.164, 14.539], [2.077, 2.103, 19.711], [9.688, 0.464, 15.672], [9.498, 3.751, 16.077], [5.147, 4.131, 13.517], [8.738, 9.117, 18.568], [1.267, 10.282, 11.969], [1.558, 5.553, 16.682], [4.645, 0.232, 13.282], [9.854, 6.359, 13.814], [3.378, 4.571, 14.826], [8.992, 9.534, 16.58], [2.066, 8.035, 16.225]]}, "structure_after_r2SCAN": {"cell_angstrom": [10.5, 10.5, 29.0], "elements": "Si Si O O Si O Si O O O O O Si O O O Si O O O O Si O O Si O O O O O Si O O O O O O Si O O Si O O O Si O O O O O O Si O Si O O O Si O Si Si O Si Si Si Si Si O Si O Si O O O O Hf O Hf O O Hf O O Hf Hf Hf O Hf Hf O Hf O O O O O O O O Hf Hf O O O Hf Hf O Hf O O O O O Hf O O Hf Hf O O O Hf O O O O O Hf O O O Hf Hf O O O O Hf Hf Hf O O O O O Ta O O O O Pb Pb O O Pb O O O Pb Pb O Ta Pb", "tags": "1110110010101001010011110011100110001110111001110010000001111010000001102221222211111211211112222121222122122211211222111121112111222122112121211111111111111111111", "positions_angstrom": [[0.366, 7.631, 10.339], [10.189, 4.789, 10.924], [0.57, 6.017, 10.204], [8.092, 8.083, 7.469], [0.143, 2.439, 8.805], [7.634, 7.637, 12.842], [3.524, 4.917, 7.494], [3.116, 3.634, 6.55], [2.894, 8.291, 12.479], [4.098, 6.416, 5.003], [4.831, 1.403, 15.21], [0.769, 2.7, 5.574], [1.379, 8.914, 12.698], [2.774, 8.664, 5.973], [2.64, 6.227, 7.136], [7.387, 1.488, 9.617], [5.498, 5.743, 5.635], [0.016, 3.47, 10.033], [1.29, 6.825, 5.047], [4.812, 10.078, 5.567], [5.269, 10.486, 10.161], [4.377, 4.881, 10.398], [0.326, 7.859, 11.964], [2.762, 0.719, 10.07], [6.309, 0.128, 5.761], [5.06, 5.32, 7.142], [5.397, 8.546, 11.838], [4.068, 6.418, 10.938], [3.469, 4.635, 9.076], [6.863, 2.955, 7.204], [2.055, 2.389, 6.53], [4.938, 1.908, 8.616], [4.069, 3.881, 11.591], [10.346, 6.828, 7.388], [1.585, 2.335, 8.088], [8.13, 5.674, 8.482], [1.266, 8.891, 9.772], [6.716, 0.496, 10.777], [7.008, 2.824, 15.79], [6.619, 6.899, 5.579], [1.311, 10.497, 10.248], [0.141, 0.922, 9.539], [6.949, 7.086, 10.341], [3.594, 10.123, 8.002], [2.75, 7.057, 5.742], [8.542, 5.02, 10.892], [5.985, 4.742, 9.986], [7.589, 9.623, 10.949], [6.418, 1.572, 5.002], [9.166, 7.465, 5.147], [6.488, 1.176, 12.21], [3.431, 10.082, 6.396], [10.021, 4.987, 5.636], [7.791, 7.989, 5.862], [2.642, 0.963, 6.032], [6.151, 4.342, 5.028], [6.517, 0.387, 7.346], [4.251, 7.433, 12.179], [9.417, 7.815, 9.664], [4.129, 0.603, 9.187], [5.484, 2.457, 16.238], [9.66, 3.036, 7.557], [7.359, 5.575, 9.927], [9.029, 7.041, 8.308], [10.364, 6.546, 5.777], [6.956, 3.012, 5.571], [6.589, 1.735, 8.232], [8.534, 3.008, 5.175], [9.867, 3.431, 5.982], [-0.018, 4.726, 12.493], [6.978, 8.218, 11.479], [7.341, 9.453, 5.308], [5.852, 7.714, 23.716], [8.244, 9.463, 21.708], [3.044, 0.713, 23.663], [7.571, 4.619, 16.711], [5.522, 2.464, 21.905], [9.661, 0.71, 22.194], [5.851, 0.714, 23.716], [2.994, 9.464, 21.706], [0.104, 9.317, 19.143], [6.976, 7.632, 19.87], [9.2, 5.58, 17.778], [5.468, 2.432, 19.42], [8.392, 6.123, 19.568], [6.995, 9.463, 23.293], [5.734, 7.963, 16.564], [8.683, 2.401, 19.545], [4.41, 7.714, 22.189], [3.443, 9.693, 17.386], [3.397, 9.597, 19.388], [1.285, 4.941, 19.035], [2.129, 3.308, 16.933], [5.522, 5.963, 21.904], [2.994, 2.465, 21.707], [0.602, 0.71, 23.719], [2.994, 5.967, 21.707], [7.18, 3.249, 18.522], [8.292, 4.214, 23.668], [5.515, 7.276, 18.417], [1.747, 5.961, 23.294], [5.851, 4.215, 23.718], [0.272, 9.462, 21.906], [5.606, 9.427, 18.686], [6.996, 5.963, 23.294], [1.747, 2.461, 23.294], [1.755, 7.987, 19.237], [6.996, 2.462, 23.294], [0.602, 4.212, 23.722], [3.042, 4.213, 23.662], [5.363, 9.395, 14.573], [4.194, 7.675, 20.028], [8.243, 2.464, 21.71], [6.486, 7.648, 14.615], [4.907, 6.687, 13.481], [3.043, 7.714, 23.665], [9.659, 7.711, 22.194], [4.41, 4.214, 22.19], [4.241, 0.843, 20.069], [9.197, 4.275, 20.164], [6.772, 5.765, 18.263], [2.601, 6.215, 19.597], [0.271, 5.961, 21.907], [10.176, 2.601, 18.244], [0.205, 9.223, 17.116], [9.649, 7.672, 20.062], [0.271, 2.462, 21.909], [5.282, 10.077, 16.523], [4.422, 4.048, 20.04], [8.339, 8.396, 15.272], [0.603, 7.711, 23.719], [1.748, 9.46, 23.293], [9.659, 4.211, 22.195], [1.644, 10.582, 19.374], [8.292, 7.714, 23.669], [8.293, 0.712, 23.667], [6.958, 1.122, 19.916], [7.347, 9.657, 19.775], [4.411, 0.715, 22.191], [0.227, 4.327, 17.275], [5.522, 9.464, 21.903], [9.535, 0.522, 20.094], [8.243, 5.965, 21.709], [3.754, 6.127, 17.878], [7.205, 10.582, 16.577], [3.102, 4.785, 16.395], [5.165, 1.594, 17.606], [4.949, 3.953, 16.624], [0.959, 8.928, 14.216], [7.036, 5.809, 15.252], [8.752, 2.405, 14.193], [1.916, 2.384, 19.413], [9.564, 0.713, 15.311], [9.367, 4.026, 15.766], [5.141, 4.298, 13.441], [8.628, 9.439, 18.306], [1.186, 10.324, 11.884], [1.407, 5.752, 16.321], [4.537, 0.428, 13.066], [9.81, 6.386, 13.828], [3.289, 4.7, 14.601], [8.906, 9.818, 16.299], [1.994, 8.262, 16.097]]}, "run_times": ["melt and quench of 2 cells with the learned potential PET-MAD, 64 runs (163 atoms): 2,686 to 6,185 s each on 4 vCPUs (AMD EPYC).", "r²SCAN relaxation, 128 runs (163 atoms): 104 to 767 s each on 16 vCPUs (AMD EPYC, Intel Xeon).", "HSE06 single point, 4 runs (163 atoms): 394 to 766 s each on 16 vCPUs (AMD EPYC, Intel Xeon)."]}